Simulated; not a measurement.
{"conductor": "Ir (fcc)", "boundary": "Σ5 (310)[001] symmetric tilt boundary", "disorientation_deg": 36.9, "guest": "O", "series": ["The resistance that guests add to the Σ5 (310)[001] symmetric tilt boundary of Ir (fcc)", "The resistance that O adds to conductors' grain boundaries"], "method": "Landauer transmission at zero bias between two semi-infinite perfect crystals, from plane-wave PAW DFT in our DFT code, in r²SCAN, PBEsol and LAK (the meta-GGA of Lebeda, Aschebrock and Kümmel), all on one structure. The junction's potential comes from a slab of 329 atoms, with about 15 Å or more of each crystal, k-points that span 38 Å or more, a Gaussian smearing of 0.1 eV and no search for lower electronic states. Each crystal's potential comes from a bulk run of its own. The plane waves fade out smoothly around 570 eV in r²SCAN, 510 eV in PBEsol and 570 eV in LAK. The conductance per area, G, is averaged over the electrons' energies at 300 K, with the atoms at rest, and is summed over 200 inequivalent k-points in r²SCAN, which the program refined. With G₁ and G₂ the perfect crystals' ballistic conductances, the specific resistance is 1/G − (1/G₁ + 1/G₂)/2, a formula that takes the arriving electrons' directions to be randomised. 1 fΩ m² is 10⁻¹⁵ Ω m². Those sizes and methods are of the cell with 1.07 guests per nm². The clean boundary has the same cutoffs, in its own repeat.", "structure_found_by": "The clean boundary is flat, ordered and at 0 K. 1,660 trials on interatomic potentials, ranked by the learned potential PET-MAD, proposed its forms. r²SCAN relaxed the best in a periodic bicrystal, whose boundaries are about 14 Å apart, and this is the lowest that ended soundly, or the simplest that ties with it. It was then set between two perfect crystals at r²SCAN's lattice, which were held at the offset of that bicrystal's grains, and r²SCAN relaxed the 20 Å between them again, in a slab with about 7 Å or more of each. At 1.07 guests per nm², a learned potential proposed the guest's sites, r²SCAN relaxed 7 of them, and the lowest sound one was taken. Every cell was relaxed as a bicrystal with guests at one of its two boundaries, whose grains could part and slide, and then between perfect crystals as the clean one was. The guests are an ordered array, and not a random one. The dilute guest had no moment over 0.1 μB, so no cell has spin.", "tests": "On 15 ordered grain boundaries in 11 conductors, 25 Å of each crystal in the slab changed the resistance by at most 0.5%. Relaxing a region about 10 Å thicker around each of those boundaries changed its resistance by at most 2%. As a second code, SIESTA with TBtrans repeated 200 of our smaller ordered boundaries in PBEsol, on the same structures and by the same formula. Of those, 95 had a guest, and 183 were drawn at random. It gave no result on 2 more. Our DFT code's whole resistance differed from SIESTA's by a median 1.3%, and by at most 20%. In seven null tests, in which the guest was the host's own atom in a shaken supercell, the resistance came within 1.5% of the clean boundary's, and our margin for a real change is twice that. Without the refined run, what the guests add in the main method moved by a median 0.2% of the clean boundary's resistance, and by at most 3%, in 51 cells of 19 cases. A null test at copper's coherent twin was then 3.6% off, so without that run the margin is 7% at a boundary that reflects under a tenth.", "lab_check": "We found no usable measurement of what a known amount of an impurity adds to a boundary's resistance. On elemental metals' clean boundaries this method missed its lab check, as in earlier studies, since real polycrystals resisted up to several times as much.", "the_dilute_site": {"about": "In r²SCAN, PBEsol and RPBE, on r²SCAN's structures, scaled to each method's lattice, at a fixed length and at 0 K. A negative energy favours the boundary over the guest's lowest site in the bulk. In 20 tests, twice the area moved such an energy by about 0.04 eV on average (3 to 6% of the mean size), and by 0.2 eV at most. The lab check above isn't of these energies.", "sort": "an added atom", "distance_from_the_boundary's_plane_A": 0.71, "segregation_energy_eV": {"r²SCAN": -1.51, "PBEsol": -1.67, "RPBE": -1.41}}, "by_coverage": [{"guests_per_nm2": 1.07, "guests'_spacing_along_their_rows_and_between_those_A": [9.8, 9.5], "doubts": ["Some of these results are doubtful; see the notes after them."], "results": {"r²SCAN": {"specific_resistance_fOhm_m2": 0.748, "conductance_per_fOhm_m2": 0.8084, "perfect_crystal's_ballistic_conductance_per_fOhm_m2": 2.04, "percent_of_channels_reflected": 60.5, "program's_estimate_of_the_k_sum's_error_in_the_conductance_percent": 0.8}, "PBEsol": {"specific_resistance_fOhm_m2": 0.735, "conductance_per_fOhm_m2": 0.8193, "perfect_crystal's_ballistic_conductance_per_fOhm_m2": 2.06, "percent_of_channels_reflected": 60.2, "program's_estimate_of_the_k_sum's_error_in_the_conductance_percent": 0.8}, "LAK": {"specific_resistance_fOhm_m2": 0.785, "conductance_per_fOhm_m2": 0.7804, "perfect_crystal's_ballistic_conductance_per_fOhm_m2": 2.01, "percent_of_channels_reflected": 61.2, "program's_estimate_of_the_k_sum's_error_in_the_conductance_percent": 0.7}, "PBEsol+SOC": {"no_result": "It ran out of memory."}}, "clean_boundary's_specific_resistance_fOhm_m2": {"r²SCAN": 0.789, "PBEsol": 0.784, "LAK": 0.82, "PBEsol+SOC": 0.826}, "added_resistance_fOhm_m2": {"r²SCAN": -0.041, "PBEsol": -0.05, "LAK": -0.035}, "added_as_percent_of_the_clean": {"r²SCAN": -5, "PBEsol": -6, "LAK": -4}, "agreement": "All 3 methods with a value have it lower the resistance, by 4% to 6%.", "in_r²SCAN": {"guest's_neighbours_within_1.25_times_its_shortest_bonds_A": {"Ir": [1.95, 1.96, 1.97]}, "widening_over_the_clean_boundary_A": 0.07, "grains'_slide_from_the_start_A": 0.18, "largest_change_in_a_distance_under_3.5_A_from_the_start_A": 0.11, "guest's_Bader_charge_e": -0.9}, "notes_on_the_results": {"doubts": ["In r²SCAN and PBEsol and LAK this cell or the clean one lacks the second, refined self-consistent run, so their difference is less sure.", "In the transmission's longer slab r²SCAN leaves a force of 0.11 eV/Å on a relaxed atom."]}}], "the_boundary": {"about": "In r²SCAN, for the clean boundary in the periodic bicrystal. A bond joins atoms within 3.28 Å. An atom is disturbed if its neighbours lie, as a root mean square, over a tenth of the shortest bond from their places in either grain.", "lattice_constants_A": [3.845, 3.845, 3.845], "energy_J_m2": 1.66, "excess_volume_A3_per_A2": 0.41, "repeat's_area_A2": 23.4, "the_boundary's_plane_is": "a glide plane", "disturbed_atoms_per_nm2": 34.2, "net_bonds_missing_per_nm2": 25.7, "shortest_distances_A": {"bicrystal": {"Ir–Ir": 2.5}, "bulk": {"Ir–Ir": 2.72}}}, "structure_at_1.07_guests_per_nm2": {"guest's_place_among_the_atoms_between_counted_from_0": 69, "repeat_in_the_plane_A": [[7.69, 6.0794, 0.0], [-7.69, 6.0794, 0.0]], "lower_crystal": {"fills_the_heights_below_A": 3.852, "vectors_A": [[-3.845, 0.0, 0.0], [0.0, -6.0794, 0.0], [1.9225, -1.8238, 0.6079]], "atoms_A": [["Ir", 4.804, 6.688, 7.196]]}, "atoms_between_A": [["Ir", 2.883, 9.725, 4.164], ["Ir", 2.88, 3.646, 4.163], ["Ir", -0.962, 9.727, 4.157], ["Ir", -0.963, 3.646, 4.164], ["Ir", 4.804, 7.905, 4.757], ["Ir", -2.884, 7.906, 4.758], ["Ir", 0.958, 7.906, 4.759], ["Ir", 0.959, 1.825, 4.757], ["Ir", 6.726, 6.078, 5.37], ["Ir", -0.963, 6.074, 5.379], ["Ir", 2.881, 6.08, 5.373], ["Ir", -4.808, 6.08, 5.375], ["Ir", 0.964, 10.336, 5.975], ["Ir", 0.958, 4.254, 5.98], ["Ir", 4.802, 4.261, 5.97], ["Ir", -2.885, 4.253, 5.982], ["Ir", 2.885, 8.503, 6.601], ["Ir", 2.879, 2.426, 6.597], ["Ir", -0.963, 8.509, 6.582], ["Ir", -0.964, 2.42, 6.599], ["Ir", 4.802, 6.692, 7.182], ["Ir", -6.73, 6.693, 7.183], ["Ir", -2.888, 6.69, 7.184], ["Ir", 0.961, 6.692, 7.187], ["Ir", -0.967, 10.939, 7.797], ["Ir", 2.877, 4.857, 7.809], ["Ir", -4.805, 4.856, 7.811], ["Ir", -0.962, 4.857, 7.81], ["Ir", -2.875, 9.124, 8.394], ["Ir", 0.956, 9.12, 8.412], ["Ir", 0.953, 3.044, 8.436], ["Ir", -2.883, 3.043, 8.438], ["Ir", -0.962, 7.291, 9.004], ["Ir", -4.817, 7.294, 9.012], ["Ir", 2.887, 7.297, 9.018], ["Ir", -0.964, 1.21, 9.022], ["Ir", -6.74, 5.474, 9.596], ["Ir", 4.805, 5.485, 9.606], ["Ir", 0.958, 5.478, 9.616], ["Ir", -2.88, 5.476, 9.616], ["Ir", -0.965, 9.724, 10.223], ["Ir", 2.884, 3.666, 10.236], ["Ir", -0.967, 3.667, 10.253], ["Ir", 2.889, 9.751, 10.258], ["Ir", -2.886, 7.912, 10.808], ["Ir", 0.962, 7.899, 10.855], ["Ir", 0.943, 1.808, 10.862], ["Ir", 4.812, 7.891, 10.875], ["Ir", -4.819, 6.092, 11.451], ["Ir", 6.729, 6.064, 11.45], ["Ir", 2.904, 6.09, 11.454], ["Ir", -0.958, 6.132, 11.466], ["Ir", 0.961, 10.324, 11.992], ["Ir", 4.802, 4.245, 11.996], ["Ir", 0.974, 4.257, 12.039], ["Ir", -2.889, 4.268, 12.053], ["Ir", 2.869, 2.433, 12.621], ["Ir", -0.953, 8.586, 12.649], ["Ir", 2.886, 8.52, 12.656], ["Ir", -0.974, 2.375, 12.707], ["Ir", -3.01, 6.763, 13.165], ["Ir", 1.042, 6.635, 13.208], ["Ir", 4.814, 6.561, 13.219], ["Ir", -6.739, 6.56, 13.222], ["Ir", -0.855, 4.714, 13.825], ["Ir", 0.931, 9.41, 14.396], ["Ir", 1.071, 3.201, 14.399], ["Ir", -2.906, 9.417, 14.399], ["Ir", -2.98, 3.274, 14.419], ["O", -1.627, 6.374, 14.519], ["Ir", -0.991, 11.345, 14.912], ["Ir", -4.856, 5.243, 14.927], ["Ir", 2.847, 5.254, 14.929], ["Ir", 0.963, 7.07, 15.661], ["Ir", 4.767, 7.046, 15.666], ["Ir", 0.939, 0.954, 15.681], ["Ir", -2.956, 7.072, 15.758], ["Ir", -0.991, 2.852, 16.149], ["Ir", 2.844, 8.896, 16.178], ["Ir", -0.98, 8.908, 16.181], ["Ir", 2.876, 2.821, 16.193], ["Ir", 0.9, 4.647, 16.715], ["Ir", 4.781, 4.618, 16.743], ["Ir", 0.93, 10.691, 16.748], ["Ir", -2.942, 4.612, 16.773], ["Ir", 6.694, 6.465, 17.381], ["Ir", 2.851, 6.467, 17.389], ["Ir", -4.852, 6.461, 17.409], ["Ir", -0.973, 6.489, 17.423], ["Ir", 0.918, 2.215, 18.019], ["Ir", 4.786, 8.29, 18.02], ["Ir", 0.923, 8.28, 18.047], ["Ir", -2.907, 8.285, 18.056], ["Ir", -0.992, 4.035, 18.571], ["Ir", -0.993, 10.112, 18.605], ["Ir", 2.849, 4.027, 18.606], ["Ir", -4.845, 4.023, 18.618], ["Ir", 0.928, 5.844, 19.199], ["Ir", 4.773, 5.849, 19.206], ["Ir", -2.909, 5.849, 19.206], ["Ir", -6.774, 5.848, 19.216], ["Ir", -0.996, 1.588, 19.818], ["Ir", 2.857, 7.663, 19.821], ["Ir", -4.845, 7.664, 19.825], ["Ir", -0.993, 7.68, 19.857], ["Ir", 0.928, 3.422, 20.441], ["Ir", 0.943, 9.508, 20.443], ["Ir", -2.932, 9.507, 20.445], ["Ir", -2.915, 3.422, 20.446], ["Ir", -4.837, 5.234, 21.038], ["Ir", 2.849, 5.232, 21.036], ["Ir", -0.993, 5.226, 21.029], ["Ir", -0.999, 11.307, 21.036], ["Ir", 0.926, 0.983, 21.65], ["Ir", 0.932, 7.064, 21.649], ["Ir", -2.919, 7.064, 21.653], ["Ir", 4.774, 7.062, 21.651], ["Ir", -0.993, 2.806, 22.253], ["Ir", -0.997, 8.885, 22.249], ["Ir", 2.847, 2.807, 22.256], ["Ir", 2.855, 8.886, 22.256], ["Ir", -2.915, 4.636, 22.872], ["Ir", 4.775, 4.637, 22.879], ["Ir", 0.927, 4.635, 22.873], ["Ir", 0.926, 10.713, 22.874], ["Ir", -4.841, 6.452, 23.468], ["Ir", 2.851, 6.452, 23.468], ["Ir", -0.993, 6.455, 23.465], ["Ir", 6.696, 6.454, 23.468]], "upper_crystal": {"fills_the_heights_above_A": 23.777, "vectors_A": [[3.845, 0.0, 0.0], [0.0, 6.0794, 0.0], [-1.9225, 1.8238, 0.6079]], "atoms_A": [["Ir", 4.773, 9.495, 20.433]]}}, "run_times": ["r²SCAN relaxation between two leads, in our DFT code (56 atoms): 14 s on one H200.", "r²SCAN relaxation of a bicrystal and its third vector, in our DFT code (177 atoms): 33 s on one H100.", "r²SCAN relaxation of a bicrystal and its third vector, in our DFT code (176 atoms): 140 s on 32 vCPUs (AMD EPYC 9755).", "r²SCAN relaxation between two leads, in our DFT code (225 atoms): 43 s on one H100.", "r²SCAN transmission in our DFT code (329 atoms): 680 s on one H100.", "PBEsol transmission in our DFT code, 2 runs (82 to 329 atoms): 38 to 636 s each on one H100.", "LAK transmission in our DFT code (329 atoms): 742 s on one H100.", "transmission in our DFT code, with no result as it ran out of memory, 3 runs: 106 to 229 s each on one H100.", "PBEsol+SOC transmission in our DFT code, in which at least one calculation stopped for want of memory, 3 runs: 3 to 7 s each on 32 vCPUs (AMD EPYC, Intel Xeon).", "r²SCAN transmission in our DFT code (82 atoms): 663 s on 32 vCPUs (AMD EPYC 9755).", "LAK transmission in our DFT code (82 atoms): 2,037 s on 32 vCPUs (Intel Xeon).", "PBEsol+SOC transmission in our DFT code (82 atoms): 123 s on one H100."]}